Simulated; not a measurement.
{"formula": "Rb5AsS4Cl2", "space_group": "Amm2", "property": "electric field gradients and quadrupole couplings", "method": {"name": "r²SCAN+rVV10", "program": "dft", "known_error": "In our tests on 74 crystals, 83 quadrupole couplings of various elements lay typically 10% from the measured ones, and within 25% four times in five, though small ones can be far off."}, "notes": ["The gradients are for atoms at rest. Vzz is the tensor's principal value of largest size. A coupling is the size of eQVzz/h, for the isotope's tabulated quadrupole moment Q (Stone, IAEA, INDC(NDS)-0833, 2021). A site's number counts its element's sites in the structure's order.", "The remaining notes are on the crystal's structure and ground state.", "The gap in r²SCAN+rVV10 is typically 20 to 30% too narrow, by our tests."], "structure": {"cell": {"a": 9.797, "b": 10.742, "c": 7.751}, "sites": [["Rb", "2a", 0, 0, 0], ["Rb", "8f", 0.2604, 0.1902, 0.4889], ["As", "2b", 0.5, 0, 0.9613], ["S", "4c", 0.3182, 0, 0.1237], ["S", "4e", 0.5, 0.1616, 0.7937], ["Cl", "4d", 0, 0.2381, 0.7409]], "relaxed_in": "r²SCAN+rVV10", "starting_structure": "a calculated one from the Alexandria database"}, "values": {"sites": {"Rb1": {"Vzz_1e21_V_per_m2": 3.12, "asymmetry": 0.2, "isotope": "87Rb", "quadrupole_coupling_size_MHz": 10.1, "highest_NQR_line_MHz": 5.06}, "Rb2": {"Vzz_1e21_V_per_m2": 5.1, "asymmetry": 0.67, "isotope": "87Rb", "quadrupole_coupling_size_MHz": 16.5, "highest_NQR_line_MHz": 8.82}, "As": {"Vzz_1e21_V_per_m2": 1.64, "asymmetry": 0.2, "isotope": "75As", "quadrupole_coupling_size_MHz": 12.4, "highest_NQR_line_MHz": 6.22}, "S1": {"Vzz_1e21_V_per_m2": 21.9, "asymmetry": 0.03, "isotope": "33S", "quadrupole_coupling_size_MHz": 36.7, "highest_NQR_line_MHz": 18.3}, "S2": {"Vzz_1e21_V_per_m2": 22.3, "asymmetry": 0.06, "isotope": "33S", "quadrupole_coupling_size_MHz": 37.4, "highest_NQR_line_MHz": 18.7}, "Cl": {"Vzz_1e21_V_per_m2": -1.8, "asymmetry": 0.31, "Vzz_axis": "along c", "isotope": "35Cl", "quadrupole_coupling_size_MHz": 3.56, "highest_NQR_line_MHz": 1.81}}}, "ground_state": {"method": "r²SCAN+rVV10", "program": "dft", "energy_above_hull_meV_per_atom": 67, "magnetic_order": "none"}, "notes_on_the_results": {"notes": ["By Löwdin's projections, Cl's p orbital along the axis of Vzz holds 1.95 electrons, and the two across it 1.94 each on average. These counts move charge from anions to cations, so they compare only between sites with like neighbours, and to about 0.03 electron. In our tests an imbalance of under 0.2 electron followed the gradient poorly."]}, "run_times": {"this_property": ["r²SCAN+rVV10 single point with electric field gradients (12 atoms, 96 k-points): 60 s on 4 vCPUs (Intel Xeon).", "r²SCAN+rVV10 single point (12 atoms, 96 k-points): 60 s on 4 vCPUs (Intel Xeon).", "Together these used 8.0 vCPU-minutes."]}}